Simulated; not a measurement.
{"formula": "Tb2Co(SO4)2(TeO3)2", "space_group": "P-1", "property": "electronic permittivity and Born charges", "method": {"name": "HSE06 perturbation theory, with the ions held, on the structure from r²SCAN+U (U = 2.3 eV on Co), in its magnetic order", "program": "our DFT code", "known_error": "In our tests of HSE06 on 15 magnetic insulators, beside four in which it gave no value or didn't finish, the electronic permittivity was typically 6% from the measured one, and no crystal's mean error was much over 10%, except in two compounds of Eu, whose values were 20 and 51% too high, but no tested crystal had 4f in the core."}, "notes": ["The indices and the reflectance, at normal incidence, hold well below the gap and above the vibrations, and the polarisability is by Clausius and Mossotti's relation. A single permittivity is a mean over directions, and the single index and the reflectance follow from the mean electronic permittivity. The principal indices are listed lowest first, and the birefringence is their spread.", "Tensors have x along a and y in the plane of a and b, and a Born tensor is that of the atom at its site's listed position, with a row for each direction of the field. An element's sites are numbered in the structure's order.", "The structure's stability wasn't tested in HSE06.", "The values leave out spin–orbit coupling.", "The remaining notes are on the crystal's structure and ground state.", "Tb is calculated as trivalent, with its 4f electrons held in the core, so their moment and levels are left out. Its PAW file is pslibrary's, regenerated with an added f projector that was set by agreement with VASP.", "Tb's filled 4f level can really lie above the anions' bands, and narrow the gap greatly.", "VASP's runs for spin–orbit coupling didn't start from the ground state's filling of the orbitals, and with a U they may have ended in others.", "In our tests on oxides, the gap in r²SCAN with a U missed measured ones by 0.5 eV on average, and was about as often too wide as too narrow.", "The ground state's values with spin–orbit coupling are our DFT code's without it, plus the changes that VASP finds in r²SCAN+U, since our DFT code can't add it with our PAW files that hold 4f electrons in the core.", "r²SCAN+U can choose the wrong magnetic order, or give one to a crystal that really has none."], "caution": "The crystal's structure or ground state is in some doubt; see the notes after the results.", "structure": {"cell": {"a": 5.269, "b": 7.822, "c": 8.103, "alpha": 64.55, "beta": 72.84, "gamma": 85.87}, "sites": [["Tb", "2i", 0.0797, 0.251, 0.5181], ["Co", "1a", 0, 0, 0], ["Te", "2i", 0.4846, 0.727, 0.161], ["S", "2i", 0.2336, 0.7542, 0.7496], ["O", "2i", 0.0962, 0.593, 0.7558], ["O", "2i", 0.1288, 0.7745, 0.9292], ["O", "2i", 0.1785, 0.924, 0.5868], ["O", "2i", 0.2511, 0.5608, 0.3955], ["O", "2i", 0.2524, 0.9222, 0.1687], ["O", "2i", 0.2764, 0.1938, 0.7498], ["O", "2i", 0.4784, 0.2694, 0.2858]], "relaxed_in": "r²SCAN+U (U = 2.3 eV on Co)", "starting_structure": "a calculated one from the Materials Project"}, "values": {"electronic_permittivity": 3.18, "refractive_index": 1.78, "principal_refractive_indices": [1.727, 1.795, 1.828], "birefringence": 0.101, "reflectance_below_the_gap": 0.079, "electronic_polarisability_Å3_per_formula_unit": 28.9, "electronic_permittivity_tensor": [[3.34, 0.02, -0.01], [0.02, 3.08, -0.12], [-0.01, -0.12, 3.13]], "born_charges_e": [{"site": "Tb", "mean": 4.1, "tensor": [[4.37, -0.09, 0.1], [0.16, 3.85, 0.27], [-0.05, -0.09, 4.09]]}, {"site": "Co", "mean": 2.25, "tensor": [[2.47, -0.06, -0.25], [-0.3, 2.12, -0.36], [-0.08, 0.19, 2.15]]}, {"site": "Te", "mean": 3.39, "tensor": [[4.0, 0.16, -0.1], [0.2, 3.01, -0.7], [0.04, -0.71, 3.16]]}, {"site": "S", "mean": 3.84, "tensor": [[3.76, -0.02, 0.32], [-0.32, 3.89, 0.54], [-0.01, 0.6, 3.88]]}, {"site": "O1", "mean": -1.58, "tensor": [[-1.62, -0.36, -0.38], [-0.45, -1.89, -0.08], [-0.33, -0.1, -1.24]]}, {"site": "O2", "mean": -1.71, "tensor": [[-1.24, 0.06, -0.11], [0.12, -1.76, -0.97], [-0.03, -0.97, -2.12]]}, {"site": "O3", "mean": -1.72, "tensor": [[-1.4, 0.15, -0.61], [0.23, -2.03, 0.4], [-0.57, 0.38, -1.72]]}, {"site": "O4", "mean": -1.94, "tensor": [[-1.63, 0.08, 0.85], [-0.37, -1.99, 0.88], [0.88, 0.48, -2.21]]}, {"site": "O5", "mean": -1.82, "tensor": [[-2.07, 0.63, 0.3], [0.45, -1.62, 0.19], [-0.1, 0.6, -1.76]]}, {"site": "O6", "mean": -1.96, "tensor": [[-2.85, -1.03, -0.8], [-0.49, -1.23, -0.06], [-0.37, -0.04, -1.81]]}, {"site": "O7", "mean": -1.72, "tensor": [[-2.53, 0.46, 0.57], [0.6, -1.28, -0.3], [0.58, -0.24, -1.34]]}]}, "ground_state": {"method": "r²SCAN+U", "program": "our DFT code", "energy_above_hull_meV_per_atom": 0, "magnetic_order_without_4f_moments": "ferromagnetic", "kind_of_order_is_decided_in_this_method": false}, "notes_on_the_results": {"notes": ["The remaining notes are on the crystal's structure and ground state.", "The magnetic order is undecided, since the lowest states are too close to rank with confidence.", "The gap depends on the order: in r²SCAN+U and on the same k-points, another state, with opposed spins and no net moment, has a gap that is 0.06 eV wider."]}, "run_times": {"this_property": ["Our DFT code, HSE06 single point (21 atoms, 12 k-points, spin-polarised): 4.2 min on 16 vCPUs (Intel Xeon).", "Our DFT code, HSE06 DFPT permittivity and Born charges with their ground state (21 atoms, 12 k-points, spin-polarised): 16 min on 16 vCPUs (Intel Xeon).", "Together these used 5.3 vCPU-hours."]}}